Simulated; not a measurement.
{"subject": "Si₃Ge with Sn on 0.521% of the Si sites (1.9×10²⁰ cm⁻³)", "series": ["Dopants on 0.521% of the Si sites of Si₃Ge (1.9×10²⁰ cm⁻³)", "Sn on Si in Si₃Ge"], "host": {"name": "Si₃Ge", "space_group": "P-4m2", "conventional_vectors_ang": {"a": [0.0, -3.886, 0.0], "b": [3.886, 0.0, 0.0], "c": [0.0, 0.0, 5.493]}, "about": "Its lattice was relaxed beforehand in our DFT code, with r²SCAN. It's an ordered model of an alloy whose real crystals are usually disordered.", "conduction_edge_at": "M", "valence_edge_at": "Γ"}, "cell": {"about": "One neutral dopant in a periodic cell with the undoped lattice, so the dopants form an ordered array, all of them substitutional, with no pairs, clusters or compensating defects. It doesn't show whether so much can be dissolved, or how much of it would be active in a real sample. In particular, one neutral dopant can't form a negative DX centre by taking another's electron.", "formula": "Ge64Si191Sn", "nearest_dopants_apart_ang": 19.0, "vectors_ang": [[0.0, 15.542, 10.985], [15.542, 0.0, -10.985], [0.0, 15.542, -10.985]]}, "structure": {"method": "r²SCAN in VASP 6.6.1 (our patched build), on a k-mesh of 3×3×3, through Γ, with our own optimiser. PBEsol first relaxed 12 starts with no symmetry in a cell of 64 atoms: the dopant on each of the 2 distinct sites, and on the best one or two, with its neighbours moved out or in, with a bond broken in either of two ways, and shaken. r²SCAN then relaxed the lowest few there, each with the symmetry that it nearly had, and the best once more with no symmetry and a bond stretched. The lowest, and up to three others that might be lower at this concentration, were then relaxed in this cell. A form with less symmetry is taken only if it's lower by about 0.03 eV. In r²SCAN, a dopant whose valence differs from the replaced atom's began with a moment, and unless one is given lost it, or was lower without it. A hybrid's own relaxation, which wasn't run, might trap a carrier that this leaves free.", "site": "Si 2g, beside 2 Si and 2 Ge", "point_group": "mm2", "keeps_the_site's_symmetry": true, "dopant's_move_ang": 0.0, "bonds_ang": ["Si 2.540", "Si 2.540", "Ge 2.569", "Ge 2.569"], "the_replaced_atom's_bonds_ang": ["Si 2.362", "Si 2.362", "Ge 2.396", "Ge 2.396"], "atoms_near_the_dopant_ang": ["Sn 0.000 0.000 0.000", "Si 2.091 0.000 1.443", "Si -2.091 0.000 1.443", "Ge 0.000 -2.083 -1.503", "Ge 0.000 2.083 -1.503", "Si 1.970 -1.963 2.720", "Si -1.970 1.963 2.720", "Si 1.970 1.963 2.720", "Si -1.970 -1.963 2.720", "Si 0.000 3.928 -0.001", "Si 0.000 -3.928 -0.001", "Si 3.938 0.000 0.001", "Si -3.938 0.000 0.001", "Si -1.965 -1.966 -2.838", "Si 1.965 -1.966 -2.838", "Si -1.965 1.966 -2.837", "Si 1.965 1.966 -2.838"], "other_forms": [{"energy_over_it_eV": 0.09, "site": "Si 1c, beside 4 Si", "point_group": "-42m", "keeps_the_site's_symmetry": true, "dopant's_move_ang": 0.0, "bonds_ang": ["Si 2.539", "Si 2.539", "Si 2.539", "Si 2.539"]}], "notes": ["Another site or form lies close, and the other methods might prefer it."]}, "lattice_strain": {"method": "r²SCAN in VASP 6.6.1 (our patched build): the doped cell's stress, less the undoped cell's and corrected for the plane waves' cutoff and the forces left on its atoms, over the host's stiffness. This is the strain that would free the cell, to first order, averaged over the dopant's orientations. It includes the free carriers' own effect. The bands below are at the undoped lattice, and the gap's further change is the undoped host's under this strain, in r²SCAN.", "known_error": "Against measured lattices, for 17 dopants in Si, Ge, diamond, GaAs, GaSb and two oxides, the median error in the strain over the dopants' density was 0.25 Å³, or 9%, with every sign right, which passed our check. In those oxides, Nb's in SrTiO₃ was 1% too large, and Sn's in In₂O₃ 37% too small. It has no layered host.", "mean_linear_strain_percent": 0.075, "by_axis_percent": {"across c": 0.075, "along c": 0.076}, "linear_strain_over_the_dopants'_density_ang3": 4.0, "gap's_further_change_eV": 0.005}, "bands": {"method": "Each method is a self-consistent run in VASP 6.6.1 (our patched build) on the structure above, with a Gaussian smearing of 0.08 eV and no spin–orbit coupling. Our own script unfolds its orbitals by projecting them on the host's Bloch states. A doped cell's band edge is where most of the weight of the host's edge state has gone, so the dopant's own states may lie in the gap beyond it. Where the dopant splits degenerate states, an edge or valley is the mean of those that fold onto one k-point of the cell. Changes are from the same cell with no dopant, and an edge's own shift is against the mean potential at the cores of the host's atoms beyond the dopant's neighbours. A share on an atom is that of the weight within all the atoms' spheres. Carriers count as free where over half of their orbital (or 35%, if that gives a whole number of them) lies on the host's few states nearest the edge, or nearly all on its nearest dozen, and the edge itself holds some. Two filled orbitals that share one such state evenly count as one. The plane waves reach 330 eV, with the PAW files Ge_GW, Si_GW and Sn_d. The array folds host states near the conduction edge onto each other, and the dopant's self-consistent potential mixes them. The scattering potential is the root-mean-square matrix element between those that first become nearly level, about 0.20 eV from the edge and 0.40 Å⁻¹ apart, times the cell's volume. Where a second band is nearly level at the same wavevector, the mean includes the element with it too, which may be zero by symmetry. In the Born approximation the rate of scattering between them goes as its square. It isn't a mobility, and says nothing of scattering between other states. It's left out where the dopant mixes them strongly with further levels.", "known_error": "For 11 isovalent dopants in tetrahedral hosts and In₂O₃, HSE06's change of gap, with the lattice free, always had the measured sign, and a median error of 0.02 eV, or 18% (15 to 34% in the meta-GGAs). It missed our check on the differences between one host's dopants. In our tests on F in ZnO and Al in Si, a cutoff of 620 eV with finer grids moved the meta-GGAs' change of gap, Fermi level and mass by at most 1%. For Al in 54 atoms of Si, a finer k-mesh moved HSE06's by 3%, 1% and under 1%. The array's shape matters. For 147 dopants in two shapes of cell, scaled to one concentration, r²SCAN's change of gap differed by a median of 0.012 eV (28% of it), and for one in ten by over 0.04 eV, or more than its own size.", "r²SCAN, a meta-GGA": {"k_mesh": "3×3×3, through Γ", "spin": "It was run without spin.", "outcome": "It gives no free carriers.", "undoped_gap_eV": 0.553, "gap_change_eV": -0.008, "conduction_edge": {"shift_eV": 0.0, "weight_kept_percent": 100, "on_the_dopant_percent": 0.4}, "valence_edge": {"shift_eV": 0.008, "weight_kept_percent": 99, "on_the_dopant_percent": 1.0}, "gap_between_the_cell's_filled_and_empty_bands_at_the_k_points_run_eV": 0.542, "next_valleys": [{"band": "conduction", "at": "0.33 of the way from Γ to Z", "from_the_edge_when_undoped_eV": 0.189, "change_eV": 0.001}], "conduction_band_at_the_level_that_one_electron_for_each_dopant_would_reach": {"slope_over_the_undoped_band's": 1.0, "at_each_pair_of_k_points": [1.0, 0.99, 1.0, 1.0], "with_only_the_seven_nearest_put_down_to_the_array": 1.0, "with_the_array's_own_slowing": 1.0, "weight_kept_percent": 100, "on_the_dopant_percent": 0.5, "mostly_in_its_shell": "p", "on_the_replaced_atom_when_undoped_percent": 0.4}, "scattering_potential_for_electrons_eV_ang3": 11.0}, "TASK, a meta-GGA made for band gaps": {"k_mesh": "3×3×3, through Γ", "spin": "It was run without spin.", "outcome": "It gives no free carriers.", "undoped_gap_eV": 0.757, "gap_change_eV": -0.009, "conduction_edge": {"shift_eV": 0.0, "weight_kept_percent": 100, "on_the_dopant_percent": 0.4}, "valence_edge": {"shift_eV": 0.009, "weight_kept_percent": 99, "on_the_dopant_percent": 1.0}, "gap_between_the_cell's_filled_and_empty_bands_at_the_k_points_run_eV": 0.746, "next_valleys": [{"band": "conduction", "at": "0.33 of the way from Γ to Z", "from_the_edge_when_undoped_eV": 0.254, "change_eV": 0.0}], "conduction_band_at_the_level_that_one_electron_for_each_dopant_would_reach": {"slope_over_the_undoped_band's": 1.0, "at_each_pair_of_k_points": [1.0, 0.99, 1.0, 1.0], "with_only_the_seven_nearest_put_down_to_the_array": 1.0, "with_the_array's_own_slowing": 1.0, "weight_kept_percent": 100, "on_the_dopant_percent": 0.5, "on_the_replaced_atom_when_undoped_percent": 0.4}, "scattering_potential_for_electrons_eV_ang3": 16.0}, "LAK, a meta-GGA made for gaps and bonding": {"k_mesh": "3×3×3, through Γ", "spin": "It was run without spin.", "outcome": "It gives no free carriers.", "undoped_gap_eV": 0.929, "gap_change_eV": -0.011, "conduction_edge": {"shift_eV": -0.001, "weight_kept_percent": 100, "on_the_dopant_percent": 0.5}, "valence_edge": {"shift_eV": 0.01, "weight_kept_percent": 99, "on_the_dopant_percent": 1.2}, "gap_between_the_cell's_filled_and_empty_bands_at_the_k_points_run_eV": 0.915, "next_valleys": [{"band": "conduction", "at": "0.33 of the way from Γ to Z", "from_the_edge_when_undoped_eV": 0.156, "change_eV": 0.001}], "conduction_band_at_the_level_that_one_electron_for_each_dopant_would_reach": {"slope_over_the_undoped_band's": 1.0, "at_each_pair_of_k_points": [1.0, 1.0, 1.0, 1.0], "with_only_the_seven_nearest_put_down_to_the_array": 1.0, "with_the_array's_own_slowing": 1.0, "weight_kept_percent": 100, "on_the_dopant_percent": 0.5, "mostly_in_its_shell": "p", "on_the_replaced_atom_when_undoped_percent": 0.4}, "scattering_potential_for_electrons_eV_ang3": 11.0}, "no_result": {"HSE06": "It wasn't run in this cell."}, "agreement": "The methods agree on the number of free carriers. At the undoped lattice the gap changes by no more than 0.01 eV in r²SCAN and TASK, and narrows in LAK."}, "run_times": ["PBEsol relaxation of a doped cell in VASP, 12 runs (64 atoms): 159 to 543 s each on 8 vCPUs (AMD EPYC, Intel Xeon).", "r²SCAN relaxation of a doped cell in VASP, 2 runs (64 atoms): 331 to 490 s each on 16 vCPUs (AMD EPYC, Intel Xeon).", "r²SCAN relaxation of a doped cell in VASP, 3 runs (64 to 256 atoms): 779 to 7,172 s each on 32 vCPUs (AMD EPYC, Intel Xeon).", "r²SCAN bands of the doped cell in VASP (256 atoms): 6,731 s on 32 vCPUs (AMD EPYC).", "r²SCAN bands of the undoped cell in VASP (256 atoms): 5,039 s on 32 vCPUs (AMD EPYC).", "TASK bands of the doped cell in VASP (256 atoms): 7,567 s on 32 vCPUs (AMD EPYC).", "TASK bands of the undoped cell in VASP (256 atoms): 4,711 s on 32 vCPUs (AMD EPYC).", "LAK bands of the doped cell in VASP (256 atoms): 8,343 s on 32 vCPUs (AMD EPYC).", "LAK bands of the undoped cell in VASP (256 atoms): 6,375 s on 32 vCPUs (AMD EPYC).", "r²SCAN stress of the doped cell in VASP (256 atoms): 8,355 s on 32 vCPUs (AMD EPYC).", "r²SCAN stress of the undoped cell in VASP (256 atoms): 7,650 s on 32 vCPUs (AMD EPYC)."]}